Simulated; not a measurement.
{"formula": "Mg3ZnSe4", "space_group": "P-43m", "property": "point defect", "of": {"defect": "Mg vacancy"}, "method": {"name": "r²SCAN+rVV10 supercell at one k-point, searched from several starting structures in PBEsol, corrected for its size, and set against HSE06's band edges", "program": "VASP 6.6.1, with our DFT code for the band edges and the permittivity, and pydefect 0.10.1 for the correction", "known_error": "This sort of defect wasn't checked systematically, but donors' levels deeper than 0.1 eV were 0.4 eV from measured ones on average, and anion vacancies' 0.6 eV, and localised holes were up to 0.8 eV too deep; formation energies were 0.5 eV off for Schottky and Frenkel pairs, nearly all in halides, and a like calculation of neutral oxygen vacancies was 0.8 eV off."}, "notes": ["Charges from +4 to −2 were calculated, in a supercell of 48 atoms whose images lie 10.1 Å apart. There, at one mean-value k-point, away from Γ, VASP relaxed 44 defect structures with PBEsol, and then, with r²SCAN+rVV10, the best at each charge that the defect held. A relaxation stops, often at its first step in the second functional, once it is predicted to gain under 4 meV more in the first or 8 meV in the second, and that gain is counted. One that runs out of steps may have up to 50 meV left. The size correction (after Kumagai and Oba) uses a static permittivity of 7.3.", "The remaining notes are on the crystal's structure and ground state.", "The gap in r²SCAN+rVV10 is typically 20 to 30% too narrow, by our tests."], "caution": "Some of these results are doubtful; see the notes after them.", "values": {"host_band_gap_eV": 3.25, "stable_charges": [2, -1, -2], "further_charges_may_be_stable": true, "transition_levels": [{"charges": "+2/-1", "above_valence_band_eV": null, "below_conduction_band_eV": null}, {"charges": "-1/-2", "above_valence_band_eV": 1.91, "below_conduction_band_eV": 1.34, "kind": "hole localised at the defect"}], "formation_energy_with_fermi_level_at_valence_band_top_eV": {"+4": 1.77, "+3": 1.12, "+2": 1.12, "0": 2.62, "-1": 3.31, "-2": 5.22}, "formation_energy_with_fermi_level_in_mid_gap_eV": 1.68, "growth_for_these_energies": {"favours_the_defect": "most", "chemical_potentials_from_elements_at_0_K_eV": {"Mg": -2.88}, "in_equilibrium_with": ["the phases into which the crystal would decompose, in its place", "solid MgSe from the Materials Project", "solid MgSe₂ from the Materials Project"]}, "opposite_growth": {"chemical_potentials_from_elements_at_0_K_eV": {"Mg": -1.29}, "in_equilibrium_with": ["the phases into which the crystal would decompose, in its place", "elemental Zn", "solid MgSe from the Materials Project", "solid ZnSe from the Materials Project"], "adds_to_formation_energy_eV": 1.59}, "unpaired_electrons": {"+2": 0, "-1": 1, "-2": 0}, "capture_of_a_carrier": {"charge_before": -1, "captures": "electron", "zero_phonon_line_eV": 1.34, "relaxation_energy_eV": 0.56, "mean_phonon_energy_meV": 25, "huang_rhys_factor": 21.9, "classical_barrier_to_nonradiative_capture_eV": 0.27, "emission_peak_if_radiative_eV": 0.78, "emission_width_at_300_K_eV": 0.41}}, "structure": {"cell": {"a": 5.857}, "sites": [["Mg", "3c", 0, 0.5, 0.5], ["Zn", "1a", 0, 0, 0], ["Se", "4e", 0.2434, 0.2434, 0.2434]], "relaxed_in": "r²SCAN+rVV10", "starting_structure": "a calculated one from the Alexandria database"}, "ground_state": {"method": "r²SCAN+rVV10", "program": "our DFT code", "energy_above_hull_meV_per_atom": 31, "magnetic_order": "none"}, "notes_on_the_results": {"notes": ["Aligned by the mean electrostatic potential, HSE06's valence-band top lies 0.34 eV below r²SCAN+rVV10's, and its conduction-band bottom 0.13 eV above r²SCAN+rVV10's, whose gap is 2.78 eV with the supercell's settings. Unless it is said below, a deep level stays put while those edges move, so its depth changes by that edge's shift.", "The level (+2/−1) isn't settled, since if the localised hole comes out too deep, it comes out too near the valence band. The crossing (+2/−2) doesn't depend on that, and lies 1.02 eV above the valence-band top. At the level (−1/−2) the hole is localised on a single Se (one with 2 Mg and 1 Zn neighbours). Its energy is taken from the orbital that it empties, in the distorted cell with that orbital filled, since r²SCAN would spread it out, and moves with the valence-band top from r²SCAN to HSE06.", "At a charge of −2, its 4 nearest Se (at first 2.56 Å away) move about 0.1 Å inwards. At a charge of +2, one Se atom nearby moves 3.2 Å, into the empty site, and then has 3 Se at 2.52 to 2.65 Å. At a charge of −1 the defect has the localised hole. 76% of its orbital is on one Se. The Se's bond to Zn, of 2.39 Å, lengthens by 0.10 Å, and its 2 bonds to Mg, of 2.50 Å, lengthen by 0.11 Å. The Se moves 0.36 Å relative to those neighbours.", "At a charge of 0 it or the atoms near it can rearrange, but the best such structure that was found misses being stable by 0.04 eV where it comes nearest: its 4 nearest Se (at first 2.56 Å away) move by 0.1 to 0.6 Å inwards, and two Se have formed a bond of 2.42 Å.", "These energies put the crystal 31 meV per atom above its competing phases of other formulas, so it is taken as level with them, which narrows the chemical potentials' range or fixes them.", "At a charge of −1 the defect can capture an electron from the conduction-band bottom, which frees 1.34 eV. The atoms then move, by 4.7 amu^½ Å in mass-weighted distance, and give 0.56 eV to phonons, so the emission peaks at 0.78 eV. Of that relaxation, 0.15 eV is the correction for the cell's size, mostly for the ions' polarisation beyond it. The motion and its forces are only those within the cell. By the forces that set off that motion, the phonons' mean energy is 25 meV, and so the Huang–Rhys factor is 22. That makes the band 0.28 eV wide at half its height in the cold, and 0.41 eV at 300 K. The two states' parabolas cross 0.27 eV up, which is the classical barrier to capture without light. Any error in HSE06's gap passes into these energies. Stiff modes rule the phonons' mean energy, so the Huang–Rhys factor is a lower bound. In our tests in GaN, this method's emission peaks were 0.15 to 0.9 eV too low.", "At a charge of 0 at least one starting structure didn't settle, or rearranged the whole cell, and is left out. At a charge of 0 or above, the vacancy's holes can bond the anions around it in many ways. So further starting structures brought those anions together, or moved one towards the empty site. The most promising new structures, if any, were also relaxed in r²SCAN+rVV10, and count where it finds them clearly lower. A still lower one isn't ruled out.", "These numbers aren't settled, and are only for information. Counted from the valence-band top, the runs put the level (+2/−1) at 0.73 eV.", "With the Fermi level less than 0.64 eV below the conduction-band bottom its energy is below zero, so it would form until it had pushed the Fermi level back.", "The size correction reaches 3.1 eV, so the energy at a charge of +4 and +3 is less sure. At a charge of +2 it has in effect become Se on Mg's site beside a vacancy of Se. No barrier to that change was calculated, so a plain vacancy may persist, with other levels. Only the nearest neighbours are listed, so longer bonds may be left out. HSE06 often makes so wide a gap too narrow, by a few tenths of an eV or, in the widest, by over 2 eV, so levels may lie further from one edge or both than is given, and one just inside the true gap may be missed. The edges' error also passes into the formation energies of charged states, and of those with a shallow or localised carrier."]}, "run_times": {"this_property": ["Our DFT code, r²SCAN single point, 2 runs (8 atoms): 7 s (54 k-points) and 27 s (256 k-points) on 4 vCPUs.", "Our DFT code, r²SCAN single point with band energies, 3 runs (8 atoms): from 4 s (54 k-points, bands at 2 k-points) to 9 s (54 k-points, bands at 19 k-points) on 4 vCPUs, summing to 21 s.", "Our DFT code, HSE06 single point (8 atoms, 54 k-points): 9 s on 16 vCPUs (AMD EPYC).", "Our DFT code, r²SCAN DFPT Γ-point phonons, permittivity and Born charges with their ground state (8 atoms, 5×5×5 k-mesh, further k-points of its own for the field's response): 71 s on 4 vCPUs (Intel Xeon 6975P-C).", "pydefect, finite-size charge corrections, 51 runs: 2 to 4 s each on 4 vCPUs, summing to 1.9 min.", "Its runs, timed or not, include those on the perfect crystal, and any on an element, but not those behind its hull of competing phases."]}}